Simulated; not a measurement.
{"formula": "Te", "space_group": "P3_121", "property": "relaxed structure and ground state", "method": {"name": "vdW-DF-cx", "program": "VASP 6.6.1", "in_general": "The crystal is relaxed with density functional theory in VASP, a plane-wave PAW code, using vdW-DF-cx, a nonlocal van der Waals functional, with spin. DFT starts from a learned potential's guess (PET-MAD or PET-OMat) where that lies near the starting structure, and from the starting structure too where the guess goes far. A few collinear magnetic orders are tried wherever a moment survives, and the relaxation keeps the starting symmetry unless such an order lowers it. All this is at 0 K, for perfectly ordered crystals, without zero-point energy, spin–orbit coupling or a Hubbard U. VASP gives the energies, forces and stresses, and our own optimiser moves the atoms and the cell, with the stress corrected for the finite cutoff."}, "values": {"volume_Å3_per_atom": 32.34, "density_g_per_cm3": 6.55, "formation_energy_eV_per_atom": 0.0, "band_gap_eV": 0.0, "magnetic_order": "none"}, "structure": {"cell": {"a": 4.321, "c": 6.002}, "sites": [["Te", "3a", 0.2862, 0, "1/3"]], "relaxed_in": "vdW-DF-cx", "starting_structure": "a measured one from the Crystallography Open Database", "before_relaxation": {"space_group": "P3_121", "cell": {"a": 4.457, "c": 5.929}, "sites": [["Te", "3a", 0.2633, 0, "1/3"]]}}, "measured": ["Measured at an unlisted temperature: a = 4.457 Å and c = 5.929 Å (Cherin and Unger, Acta Crystallographica 23, 670, 1967; COD 2310839). The relaxed volume is 4.8% smaller. In the measured cell, the relaxed fractional coordinates put every atom within 0.11 Å of its measured place."], "notes_on_the_results": {"notes": ["Relaxed Te: space group P3_121, 3 atoms in the primitive cell, 32.34 Å³ per atom, 6.55 g/cm³", "Neighbours: Te has 6 Te (2 at 2.93 and 4 at 3.35 Å, the nearest two 101° apart).", "Formation energy: 0.000 eV per atom, from trigonal Te (space group P3_121).", "Magnetism: no moments survive from a start with parallel spins.", "Band gap (vdW-DF-cx): none, or under 0.05 eV, as the valence and conduction bands touch or nearly do. The density of states at the Fermi level, averaged over about 0.1 eV, is under 0.02 per eV per atom."]}, "run_times": {"this_calculation": ["VASP, vdW-DF-cx single point (3 atoms, 48 k-points, spin-polarised, light settings): 11 s on 16 vCPUs (AMD EPYC).", "The learned potential PET-OMat, finite-difference Hessian to precondition DFT's relaxation, 4 runs (3 atoms): 10 to 19 s each on 4 vCPUs (AMD EPYC), summing to 66 s.", "VASP, vdW-DF-cx relaxation, 4 runs (3 atoms): from 40 s (108 k-points, 5 steps) to 60 s (240 k-points, 5 steps) on 16 vCPUs, summing to 3.4 min.", "VASP, vdW-DF-cx single point with band energies (3 atoms, 240 k-points, bands at 696 k-points): 75 s on 16 vCPUs (AMD EPYC).", "Together these used 81 vCPU-minutes."]}}